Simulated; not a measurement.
{"formula": "La4CuAl", "space_group": "P2_1/m", "property": "Bader charges", "method": {"name": "r²SCAN, with Bader's analysis of the density", "program": "our DFT code", "known_error": "In our tests on over 100 crystals, our DFT code's and VASP's mean charges of an element differed by 0.01 e in the median, and by about 0.3 e at most, in perchlorates, where our DFT code's match a calculation with all the electrons."}, "notes": ["Sites are numbered by element in the order of the structure's list, and are given only where an element's atoms differ by 0.05 e or more.", "A Bader charge is not an oxidation state: in a salt it's usually smaller, and in an alloy it also counts how the atoms share the space.", "Our own script averages the atoms' charges, and gives any maximum of the density on a bond between two like atoms of a non-metal or metalloid to those atoms.", "Electrons between the atoms, as in an electride, count as an atom's unless the density has a maximum there."], "structure": {"cell": {"a": 5.417, "b": 7.354, "c": 8.973, "beta": 99.54}, "sites": [["La", "2e", 0.1599, 0.25, 0.0448], ["La", "2e", 0.7901, 0.25, 0.6216], ["La", "4f", 0.3314, 0.5218, 0.7229], ["Cu", "2e", 0.6432, 0.25, 0.9468], ["Al", "2e", 0.2239, 0.25, 0.4109]], "relaxed_in": "r²SCAN", "starting_structure": "a calculated one from the Alexandria database"}, "values": {"mean_charges_e": {"La": 0.77, "Cu": -1.51, "Al": -1.58}, "charges_of_unlike_sites_e": {"La1": 0.91, "La2": 0.67, "La3": 0.76}, "mean_basin_volumes_Å3": {"La": 28.4, "Cu": 28.8, "Al": 33.9}}, "ground_state": {"method": "r²SCAN", "program": "our DFT code", "energy_above_hull_meV_per_atom": 41, "magnetic_order": "none"}, "run_times": {"this_property": ["Our DFT code, r²SCAN single point with Bader charges (12 atoms, 270 k-points): 27 s on 16 vCPUs (AMD EPYC)."]}}